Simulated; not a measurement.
{"formula": "BaPd2GaSb", "space_group": "P4/nmm", "property": "plasma frequency and Fermi velocity", "method": {"name": "r²SCAN", "program": "The DFT code and BoltzTraP2 26.3.1", "known_error": "In our tests on 28 metals, its plasma frequencies missed the measured ones by 13% in the median and were mostly too high, most of all in the magnets Fe and FeSn, at 1.7 and 2.6 times the measured."}, "notes": ["BoltzTraP2 interpolated the bands from 594 irreducible k-points. The sums over the Fermi surface are at 300 K, without spin–orbit coupling. The plasma frequency is Drude's, unscreened. All electrons are taken to have one mean free path λ, which isn't calculated. Correlations that make electrons heavier are left out."], "values": {"plasma_frequency_eV": 3.92, "rms_fermi_velocity_1e5_m_per_s": 5.1, "resistivity_times_mean_free_path_1e-16_ohm_m2": 18.1, "lowest_plasma_frequency_eV": 3.8, "highest_plasma_frequency_eV": 3.98, "resistivity_times_mean_free_path_along_best_axis_1e-16_ohm_m2": 17.3, "resistivity_times_mean_free_path_along_worst_axis_1e-16_ohm_m2": 20.2}, "structure": {"origin_choice": 2, "cell": {"a": 4.703, "c": 10.373}, "sites": [["Ba", "2c", 0.25, 0.25, 0.2489], ["Pd", "2a", 0.75, 0.25, 0], ["Pd", "2c", 0.25, 0.25, 0.6003], ["Ga", "2b", 0.75, 0.25, 0.5], ["Sb", "2c", 0.25, 0.25, 0.8671]], "relaxed_in": "r²SCAN", "starting_structure": "a calculated one from the Open Quantum Materials Database"}, "ground_state": {"method": "r²SCAN", "program": "dft", "energy_above_hull_meV_per_atom": 90, "magnetic_order": "none"}, "notes_on_the_results": {"notes": ["The plasma frequency is 3.98 eV in the ab plane and 3.80 along c, with a root mean square of 3.92. On their own k-mesh, these sums have 0.52 states per eV and atom at the Fermi level.", "The resistivity times λ is 17.3 × 10⁻¹⁶ Ω m² in the ab plane and 20.2 along c, with a harmonic mean of 18.1."]}, "run_times": {"this_property": ["r²SCAN single point with band energies (10 atoms, 196 k-points, bands at 40 k-points): 24 s on 4 vCPUs (AMD EPYC).", "r²SCAN single point with band energies, 6 runs (10 atoms, 196 k-points): from 10 s (bands at 105 k-points) to 24 s (bands at 594 k-points) on 16 vCPUs, summing to 96 s.", "BoltzTraP2, band interpolation and Boltzmann transport, 4 runs (10 atoms, 8 bands): from 4 s (40 irreducible k-points) to 8 s (594 irreducible k-points) on 4 vCPUs (AMD EPYC), summing to 22 s.", "Together these used 29 vCPU-minutes."]}}